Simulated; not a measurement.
{"formula": "Sr8BiSb5", "space_group": "I-4", "property": "orbital make-up of the electronic states", "method": {"name": "r²SCAN+rVV10, with Löwdin's projections of the states", "program": "our DFT code", "known_error": "In our tests on 61 crystals, our DFT code and VASP agreed within 0.05 eV on a centre and 1 point on a share nine times in ten, but another choice of orbitals often changes a share by 10 to 60% of itself, and typically moves a centre by 0.1 eV, or by 0.3 for an early metal's d and 0.7 for a metal's p."}, "notes": ["Our DFT code projects the states on free atoms' orbitals, made orthogonal by Löwdin's method, and our own script averages over energy, so counts and shares are approximate.", "A shell's centre is the mean energy of the middle 80% of its filled states, over all its element's atoms, and its marks are the means around their 10% and 90% points. Its count includes its share of the bonds, so a formally empty shell has one too.", "Energies are from the Fermi level, and states are counted down to −17 eV. A shell may have gaps between its marks, so its centre is a mean and needn't be a level. Weight in a distant band can pull a mark far out, and the centre too.", "Densities of states are of both spins, and are converged to about 5%, except beside narrow peaks and in dips. Those at the Fermi level are averaged over about 0.1 eV, so beside a steep edge they take in its tail.", "The rest of the states lies in shells that aren't named, such as most elements' outer s, or in no orbital, as between the atoms. Most metals' empty p shells aren't projected on, so their neighbours' counts and shares take in part of that weight.", "The empty d shell of Sr is projected on for the shares, and not for the counts.", "The d shell of Sr is wide enough to take in part of the neighbours' states, so its weight at the Fermi level can be too high.", "These states are calculated without spin–orbit coupling, which would split Bi 6p and Sb 5p."], "caution": "The crystal's structure or ground state is in some doubt; see the notes after the results.", "values": {"filled_shells": {"Bi 6s": {"electrons_per_atom": 1.8, "centre_eV": -9.74, "lower_mark_eV": -9.8, "upper_mark_eV": -9.4}, "Bi 6p": {"electrons_per_atom": 4.7, "centre_eV": -1.0, "lower_mark_eV": -2.1, "upper_mark_eV": -0.2}, "Sb 5s": {"electrons_per_atom": 1.8, "centre_eV": -7.96, "lower_mark_eV": -8.2, "upper_mark_eV": -7.5}, "Sb 5p": {"electrons_per_atom": 4.8, "centre_eV": -1.02, "lower_mark_eV": -2.1, "upper_mark_eV": -0.3}}, "states_at_the_fermi_level_per_eV_per_atom": 0.81, "mean_states_per_eV_per_atom_in_ranges_from_the_fermi_level": {"−1.5 to 0 eV": 1.11, "−0.3 to 0 eV": 0.92, "0 to 0.3 eV": 0.42, "0 to 1.5 eV": 0.097}, "shares_at_the_fermi_level_percent": {"Sb 5p": 57, "Sr 4d": 23, "Bi 6p": 17, "the rest": 3}, "states_at_the_fermi_level_per_eV_per_atom_of_its_element": {"Sr 4d": 0.33, "Bi 6s": 0.006, "Bi 6p": 1.91, "Sb 5s": 0.008, "Sb 5p": 1.29}}, "structure": {"cell": {"a": 9.979, "c": 9.954}, "sites": [["Sr", "8g", 0.0734, 0.1788, 0.3049], ["Sr", "8g", 0.0739, 0.3266, 0.9483], ["Bi", "2a", 0, 0, 0], ["Sb", "2c", 0, 0.5, 0.25], ["Sb", "8g", 0.1263, 0.2503, 0.6268]], "relaxed_in": "r²SCAN+rVV10", "starting_structure": "a calculated one from the Alexandria database"}, "ground_state": {"method": "r²SCAN+rVV10", "program": "our DFT code", "energy_above_hull_meV_per_atom": 29, "magnetic_order": "none"}, "notes_on_the_results": {"notes": ["Within 1.5 eV of the Fermi level the density of states, per eV and atom and averaged over about 0.1 eV, is highest (1.65) at −0.35 eV. It stays above half of that from −0.78 to −0.18 eV. Within 1.5 eV of the Fermi level it is lowest (0.000) at +1.35 eV.", "The remaining notes are on the crystal's structure and ground state.", "The ground state's Fermi level lies about 0.6 eV below a gap of about 1.6 eV, with 2 holes between them for every 14 atoms.", "Spin–orbit coupling takes the ground state's density of states at the Fermi level from 0.81 to 0.50 per eV per atom. So large a change may come from a sharp peak, and is then unreliable."]}, "run_times": {"this_property": ["Our DFT code, r²SCAN+rVV10 single point with density of states, 2 runs (14 atoms, 5×5×5 k-mesh, 10×10×10 k-mesh for the density of states): 90 s to 2.2 min each on 16 vCPUs (AMD EPYC).", "Of these, the runs added for the analysis of the shells (methods run: r²SCAN+rVV10) used 36 vCPU-minutes.", "Of these, the runs added for the analysis of the Fermi level (methods run: r²SCAN+rVV10) used 24 vCPU-minutes.", "A calculation may also rest on runs that weren't added for it."]}}